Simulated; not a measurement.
{"formula": "Ba3V2O8", "space_group": "R-3m", "property": "spin–orbit splittings at the band edges", "method": {"name": "r²SCAN with spin–orbit coupling", "program": "dft", "known_error": "In our tests on 11 semiconductors with no atom heavier than tellurium, r²SCAN's split-off energies were typically 5% under the measured ones (in Carrier and Wei, arXiv:cond-mat/0403409), while its gaps are usually too narrow, and its spin splittings have had only one test against measurement (Sakano et al., arXiv:1205.3005)."}, "notes": ["The bands, and so the gap, were made self-consistent with spin–orbit coupling, with no atom moved.", "The crystal has an inversion, which with time reversal keeps every level twofold, so no band's spins are split.", "Coordinates of k are in the reciprocal axes of the conventional cell.", "The remaining notes are on the crystal's structure and ground state.", "In our tests on thirteen oxides of pentavalent V, the gap in r²SCAN was from 13% narrower than the measured one to 30% wider, and more often wider."], "structure": {"cell": {"a": 5.79, "c": 21.345}, "sites": [["Ba", "3a", 0, 0, 0], ["Ba", "6c", 0, 0, 0.2051], ["V", "6c", 0, 0, 0.4072], ["O", "6c", 0, 0, 0.3277], ["O", "18h", 0.161, 0.839, 0.5657]], "relaxed_in": "r²SCAN", "starting_structure": "a measured one from the Crystallography Open Database"}, "values": {"r²SCAN_gap_without_the_coupling_eV": 4.19, "r²SCAN_gap_with_the_coupling_eV": 4.18, "valence_top_at": "zone-boundary point k = (0, 0, 1.5)", "conduction_bottom_at": "zone-boundary point k = (0.5, 0, 0.5)", "valence_spin_splitting_meV": 0, "valence_spin_splitting_coefficient_α_eV_Å": 0, "conduction_spin_splitting_meV": 0, "conduction_spin_splitting_coefficient_α_eV_Å": 0}, "measured": ["Measured: band gap 3.8 eV (powder, diffuse reflectance).", "Measured: optical gap 4.0 eV (rhombohedral, fundamental absorption boundary, optical absorption)."], "ground_state": {"method": "r²SCAN", "program": "dft", "energy_above_hull_meV_per_atom": 0, "magnetic_order": "none"}, "notes_on_the_results": {"notes": ["Without the coupling, neither edge is a threefold level that lies clear of the other bands, so no split-off energy is given."]}, "run_times": {"this_property": ["r²SCAN+SOC single point with band energies (13 atoms, 4×4×4 k-mesh, with a search for the band edges): 74 s on 16 vCPUs (AMD EPYC)."]}}